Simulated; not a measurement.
{"formula": "ScRu2Si2", "space_group": "Pbcm", "property": "relaxed structure and formation energy", "method": {"name": "r²SCAN", "program": "dft", "known_error": "On alloys and other crystals with few anions or none in our tests, it missed measured formation enthalpies by 0.05 eV per atom and volumes by 1.5% on average. Its competing phases and elements may have used any of our builds. Put on one zero, their energies agreed within 0.13 meV per atom in nine of ten, but about one magnetic run in fifty ended in another state."}, "notes": ["A learned potential took the relaxation's first steps, and DFT finished it. No distortion of lower symmetry was looked for, except any that an order of spins or orbitals brings, so the crystal may be unstable against one.", "The hull is built from a list of measured and predicted phases of these elements, in the same method. Most of those were relaxed by a learned potential and then loosely by DFT, which in a few left the potential's cell as it was.", "In our tests the cohesive energies of 22 transition metals missed by 0.4 eV per atom on average, and a compound carries its elements' errors in proportion.", "The states at the Fermi level are averaged over about 0.1 eV.", "A label such as Ru1 counts that element's sites, in the structure's order.", "The formation energy is relative to hcp Sc (ferromagnetic in r²SCAN, unlike the real metal; the moments lower that metal by about 40 meV per Sc atom), hcp Ru and diamond Si.", "The calculation leaves out spin–orbit coupling, which is strong on Ru, and can change or remove the moments, and with them the order and any gap.", "r²SCAN can give a metal moments that are too large, or that the real one lacks, and can choose the wrong order."], "values": {"formation_energy_eV_per_atom": -0.861, "energy_above_hull_meV_per_atom": 14, "cohesive_energy_eV_per_atom": 6.05, "band_gap_eV": 0.0, "states_at_fermi_level_per_eV_per_atom": 0.11, "unenhanced_sommerfeld_coefficient_mJ_per_K2_per_mol_of_atoms": 0.27, "density_g_per_cm3": 6.89, "volume_Å3_per_atom": 14.61, "magnetic_order": "antiferromagnetic", "kind_of_order_is_decided_in_this_method": true, "net_moment_μB_per_formula_unit": 0.0, "dimensions_of_bonding": 3, "is_polar": false, "nearest_neighbours_Å": {"Ru–Si": 2.32, "Sc–Si": 2.72}, "neighbours": {"Sc": "8 Si (6 at 2.72 to 2.91 and 2 at 3.28 Å), 8 Ru at 2.88 to 3.24 Å and 2 Sc at 3.45 Å", "Ru1": "5 Si (2 at 2.46, 2 at 2.58 and 1 at 2.62 Å), 4 Ru (2 at 2.61 and 2 at 3.10 Å) and 4 Sc (2 at 3.02 and 2 at 3.24 Å)", "Ru2": "5 Si (1 at 2.32, 2 at 2.39 and 2 at 2.50 Å), 4 Sc (2 at 2.88, 1 at 2.95 and 1 at 3.07 Å) and 4 Ru (2 at 3.10 and 2 at 3.16 Å)", "Si1": "5 Ru (2 at 2.39, 2 at 2.50 and 1 at 2.62 Å), 2 Si at 2.61 Å and 4 Sc (2 at 2.85 and 2 at 3.28 Å)", "Si2": "5 Ru (1 at 2.32, 2 at 2.46 and 2 at 2.58 Å) and 4 Sc (1 at 2.72, 1 at 2.87 and 2 at 2.91 Å)"}, "lowest_mixture_of_other_formulas": [{"formula": "Sc2Ru3Si4", "space_group": "C2/c", "share_of_atoms": 0.45, "formation_energy_eV_per_atom": -0.931}, {"formula": "ScRu4Si3", "space_group": "I4_1/amd", "share_of_atoms": 0.4, "formation_energy_eV_per_atom": -0.778, "structure_is_from": "our own calculations"}, {"formula": "ScRuSi", "space_group": "P-62m", "share_of_atoms": 0.15, "formation_energy_eV_per_atom": -0.969, "structure_is_from": "the Materials Project"}], "energy_above_that_mixture_meV_per_atom": 14}, "structure": {"cell": {"a": 7.642, "b": 7.327, "c": 5.22}, "sites": [["Sc", "4d", 0.2447, 0.0958, 0.25], ["Ru", "4c", 0.8854, 0.25, 0], ["Ru", "4d", 0.3834, 0.4886, 0.25], ["Si", "4c", 0.542, 0.25, 0], ["Si", "4d", 0.0816, 0.4484, 0.25]], "relaxed_in": "r²SCAN", "before_relaxation": {"source": "a guess, made by putting other elements into another crystal's structure, and relaxing or resizing it with learned potentials", "space_group": "Pbcm", "cell": {"a": 7.62, "b": 7.221, "c": 5.291}, "sites": [["Sc", "4d", 0.2451, 0.0987, 0.25], ["Ru", "4c", 0.8851, 0.25, 0], ["Ru", "4d", 0.3822, 0.4858, 0.25], ["Si", "4c", 0.5501, 0.25, 0], ["Si", "4d", 0.0777, 0.4505, 0.25]]}}, "notes_on_the_results": {"notes": ["Another structure of this formula, one built by analogy with a form of LuRu₂Si₂, in space group I4/mmm, lies 12 meV per atom above the crystal.", "The relaxed crystal is itself among the listed phases, one built by analogy.", "It has no gap, as the valence and conduction bands overlap, by at least 0.21 eV."]}, "run_times": {"relaxation_and_ground_state": ["The learned potential PET-MAD, first guess at the structure, which DFT may not use (20 atoms): 15 s on 4 vCPUs (AMD EPYC).", "r²SCAN single point, 2 runs (20 atoms): 18 s (36 k-points, spin-polarised) and 22 s (160 k-points, light settings) on 4 vCPUs (AMD EPYC).", "r²SCAN single point, 16 runs (spin-polarised): from 12 s (20 atoms, 160 k-points, light settings) to 1.8 min (40 atoms, 105 k-points, light settings) on 16 vCPUs (AMD EPYC), summing to 10 min.", "r²SCAN relaxation (20 atoms, 175 k-points, spin-polarised, 6 steps): 37 s on 16 vCPUs (AMD EPYC).", "r²SCAN single point, 5 runs (spin-polarised, light settings): from 41 s (40 atoms, 80 k-points) to 92 s (20 atoms, 160 k-points) on 16 vCPUs (AMD EPYC), summing to 5.9 min.", "r²SCAN single point with band energies, 3 runs (20 atoms, 300 k-points, spin-polarised): from 46 s (bands at 21 k-points) to 89 s (bands at 170 k-points) on 16 vCPUs (AMD EPYC), summing to 3.0 min.", "Together these used 5.3 vCPU-hours."]}}